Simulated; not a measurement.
{"formula": "C13H9AuCl3N", "space_group": "P-1", "property": "spin–orbit splittings at the band edges", "method": {"name": "r²SCAN with spin–orbit coupling", "program": "dft", "known_error": "In our tests on 11 semiconductors with no atom heavier than tellurium, r²SCAN's split-off energies were typically 5% under the measured ones (in Carrier and Wei, arXiv:cond-mat/0403409), while its gaps are usually too narrow, and its spin splittings have had only one test against measurement (Sakano et al., arXiv:1205.3005)."}, "notes": ["The bands, and so the gap, were made self-consistent with spin–orbit coupling, with no atom moved.", "The crystal has an inversion, which with time reversal keeps every level twofold, so no band's spins are split.", "Coordinates of k are in the reciprocal axes of the conventional cell."], "caution": "The crystal's structure or ground state is in some doubt; see the notes after the results.", "structure": {"cell": {"a": 7.557, "b": 9.228, "c": 10.576, "alpha": 68.83, "beta": 81.9, "gamma": 69.59}, "sites": [["N", "2i", 0.2161, 0.0624, 0.1819], ["H", "2i", 0.0461, 0.641, 0.8928], ["H", "2i", 0.1051, 0.6251, 0.2946], ["H", "2i", 0.14, 0.1018, 0.748], ["H", "2i", 0.1956, 0.5011, 0.1142], ["H", "2i", 0.298, 0.5346, 0.7024], ["H", "2i", 0.3587, 0.8588, 0.9047], ["H", "2i", 0.3904, 0.8823, 0.418], ["H", "2i", 0.382, 0.3931, 0.5325], ["H", "2i", 0.4347, 0.3882, 0.9332], ["Au", "2i", 0.134, 0.1768, 0.3261], ["C", "2i", 0.0041, 0.6987, 0.9699], ["C", "2i", 0.0367, 0.6912, 0.1975], ["C", "2i", 0.0873, 0.6203, 0.0943], ["C", "2i", 0.0984, 0.1584, 0.826], ["C", "2i", 0.134, 0.1445, 0.0587], ["C", "2i", 0.1858, 0.0715, 0.9542], ["C", "2i", 0.3186, 0.9155, 0.9828], ["C", "2i", 0.345, 0.9098, 0.2115], ["C", "2i", 0.3988, 0.8315, 0.1102], ["C", "2i", 0.3956, 0.4103, 0.7295], ["C", "2i", 0.4276, 0.825, 0.3406], ["C", "2i", 0.4458, 0.3305, 0.6316], ["C", "2i", 0.4708, 0.3303, 0.8559], ["Cl", "2i", 0.0343, 0.3195, 0.4737], ["Cl", "2i", 0.1506, 0.8688, 0.65], ["Cl", "2i", 0.417, 0.2271, 0.2972]], "relaxed_in": "r²SCAN+rVV10", "starting_structure": "a measured one from the Crystallography Open Database"}, "values": {"r²SCAN_gap_without_the_coupling_eV": 1.4, "r²SCAN_gap_with_the_coupling_eV": 1.45, "valence_top_at": "near k = (−0.42, 0.17, 0.08)", "conduction_bottom_at": "Γ", "valence_spin_splitting_meV": 0, "valence_spin_splitting_coefficient_α_eV_Å": 0, "conduction_spin_splitting_meV": 0, "conduction_spin_splitting_coefficient_α_eV_Å": 0}, "ground_state": {"method": "r²SCAN+rVV10", "program": "dft", "energy_above_hull_meV_per_atom": 206, "magnetic_order": "none"}, "notes_on_the_results": {"notes": ["Without the coupling, neither edge is a threefold level that lies clear of the other bands, so no split-off energy is given.", "The remaining notes are on the crystal's structure and ground state.", "Its volume ends 6% smaller than in the measured structure from which it began. The calculation leaves out thermal and zero-point expansion.", "In our tests on crystals of molecules, so narrow a gap in r²SCAN+rVV10 was typically 25 to 40% narrower than HSE06's."]}, "run_times": {"this_property": ["r²SCAN single point, 2 runs (54 atoms): 9 s (18 k-points) and 21 s (60 k-points) on 16 vCPUs (Intel Xeon).", "r²SCAN single point with band energies, 2 runs (54 atoms, 18 k-points): 24 s (bands at 94 k-points) and 49 s (bands at 75 k-points) on 16 vCPUs (Intel Xeon).", "r²SCAN+SOC single point with band energies (54 atoms, 18 k-points, with a search for the band edges over many further k-points): 57 s on 16 vCPUs (Intel Xeon).", "Together these used 43 vCPU-minutes."]}}